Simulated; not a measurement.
{"step": "WOCl4* + SiH3* → WOCl3* + SiH3Cl*", "face": "W(110)", "about": "Part of a network of reactions for the thermal atomic layer deposition of W on itself. The slab was cut from the crystal at rev-vdW-DF2's lattice (a = 3.172 Å), and is 6.7 Å thick, with its lowest 50% of atoms held. In rev-vdW-DF2's tests of this slab with Cl, CO and an adatom, a finer k-mesh than the energies' moved an energy of adsorption by up to 0.04 eV (2.1%), a wider cell (where the site was the same) by 0.010 eV (0.5%), and more held layers by 0.02 eV (0.8%), where the percentages are of those energies' mean size.", "method": "Plane-wave PAW DFT in our DFT code. rev-vdW-DF2 made the structures and vibrations, from starts that learned potentials proposed, and r²SCAN+rVV10, optB88-vdW and RPBE are single points on those structures. optB88-vdW is close kin to rev-vdW-DF2, so their agreement shows little, and RPBE has no dispersion, so it binds large fragments too weakly. A star marks what is adsorbed. Each fragment is alone in its cell on a clean face, where a film that grows is crowded and rough. Energies are electronic, with no zero-point energy unless they say so. The slab is W64, with its lowest 32 atoms held, in a cell of 1.14 nm² by 25 Å, with a dipole correction. Its k-mesh is 3×3 for structures and 3×3 for energies, which are extrapolated from a Gaussian smearing of 0.2 eV. Each energy had a search for lower electronic states. rev-vdW-DF2's also tested for a magnet, and the other methods have spin only where it found one. Wavenumbers are with the slab held still, so by the reduced mass the stretch of a bond to one of its atoms is too low, by up to about half where that atom is much the lighter. Reactants and products are each at their lowest found, and apart, from runs that aren't among those timed here. For a metal complex that any cycle doses, a whole silane, H2, O2, O3 and N2O, that is only among the forms in which it lands from the gas. Atoms count as bonded within 1.22 times the sum of their covalent radii plus 0.1 Å, and hollows of different stacking aren't told apart.", "search": "The learned potential PET-MAD began 36 scans and 80 guesses with the bonds half made, and refined the lowest, which it also tried at 24 other places. Another learned potential climbed from 32 copies of the lowest tops. DFT tried 1 of the lowest paths, and a lower one may exist. Moves between sites and conformers are taken to be faster than the step. One calculator jumped between all these structures, which is the likely cause of any warning on its trajectory's energy.", "known_errors": ["Against 15 barriers of small molecules on Ru, Rh, Ir and NiAl, derived from measurements (three are those of functionals that match molecular beams, one of them RPBE), the mean absolute error was 0.41 eV (46% of the mean size) in rev-vdW-DF2, 0.50 (55%) in r²SCAN+rVV10, 0.35 (39%) in optB88-vdW and 0.16 (18%) in RPBE. On average rev-vdW-DF2 put the 7 from the gas 0.56 eV (77%) too low, the 5 splittings on the surface 0.29 eV (31%) too low and the 3 recombinations 0.28 eV (22%) too high. In rev-vdW-DF2, 29 differences between them of over 0.2 eV (0.87 on average) were 58% off, and 86% had the right sign. So rev-vdW-DF2 missed our pass mark (0.2 eV and 25%, with differences under 50% off and 85% right in sign). RPBE met it. Trends between faces are barely tested. No measured case had a halogen, a precursor or a large ligand, or was on Mo or a silicide.", "In all 26 whole reactions that were checked against tabulated enthalpies (of metal halides, carbonyls and RuO₄), all four methods put the way from the gaseous precursor to the film too far uphill, by a mean 1.6 to 1.9 eV a molecule (47% to 57% of the mean size). Their spread doesn't show this error, and how it's shared among the steps is unknown.", "A random 162 steps were searched again on PET-MAD alone, about three times as hard and from another seed. In rev-vdW-DF2 its top was over 0.1 eV lower (about 14% of a typical barrier) in 24, and that much higher in 11. Only 10 of the lower ones were converged saddles that lead to the products, and those were at most 0.5 eV lower.", "As a test of the program alone, VASP made r²SCAN+rVV10 single points on the same structures for 1099 steps of smaller fragments without spin. Its barriers differed from our DFT code's by a mean 0.004 eV (0.6% of their mean size), and by at most 0.03."], "outcome": "The top is a saddle that was converged on DFT's forces, with a negative curvature along its mode. DFT relaxations from its two sides gave the structures before and after it. Those could stop at 0.05 eV/Å, so either may be a shelf and no true minimum.", "top_above_the_reactants_eV": {"rev-vdW-DF2": 0.69, "r²SCAN+rVV10": 0.73, "optB88-vdW": 0.66, "RPBE": 0.53, "range": "0.20 eV, 31% of their mean size (0.07 eV without RPBE)"}, "reaction_energy_eV": {"rev-vdW-DF2": -0.41, "r²SCAN+rVV10": -0.42, "optB88-vdW": -0.41, "RPBE": -0.85, "range": "0.44 eV, 84% of their mean size (0.01 eV without RPBE)", "signs": "agree"}, "rates": {"about": "By transition-state theory, at kT/h over the highest in free energy of the top and the two sides, with no tunnelling, diffusion or count of equivalent paths. Where two fragments meet, a constant is per site, and is to be multiplied by both coverages. The adsorbate's atoms vibrate harmonically on a rigid slab, with imaginary modes and those under 50 cm⁻¹ raised to that, which understates the entropy of what is loosely bound.", "°C": [200, 300, 400], "forward": {"rev-vdW-DF2_zero_point_change_to_the_top_eV": 0.02, "rev-vdW-DF2_prefactor_over_the_top_at_300_°C_per_s": "5.6e+12", "log10_rate_constant_per_s": {"rev-vdW-DF2": [5.1, 6.5, 7.4], "r²SCAN+rVV10": [4.7, 6.1, 7.1], "optB88-vdW": [5.4, 6.7, 7.6], "RPBE": [6.8, 7.9, 8.6], "range": [2.1, 1.8, 1.5], "range_without_RPBE": [0.7, 0.6, 0.5]}}, "backward": {"rev-vdW-DF2_zero_point_change_to_the_top_eV": 0.02, "rev-vdW-DF2_prefactor_over_the_top_at_300_°C_per_s": "2.7e+12", "log10_rate_constant_per_s": {"rev-vdW-DF2": [0.5, 2.6, 4.1], "r²SCAN+rVV10": [-0.1, 2.1, 3.7], "optB88-vdW": [0.8, 2.8, 4.3], "RPBE": [-2.5, 0.1, 1.9], "range": [3.3, 2.7, 2.4], "range_without_RPBE": [0.9, 0.7, 0.6]}}}, "in_rev-vdW-DF2": {"apart": {"WOCl4*": "W to 4 W; Cl to 1 W (×3); O to 3 W", "SiH3*": "Si to 3 W; H to 1 W (×2)", "WOCl3*": "W to 4 W; Cl to 1 W (×2); O to 1 W", "SiH3Cl*": "Si to 3 W; H to 1 W (×3)"}, "along_the_path": {"before": {"eV_against_the_top_on_the_structures_mesh": -0.58, "parting_W1–Cl3_Å": 2.49, "forming_Cl3–Si7_Å": 3.27, "bonded": "W to 4 W; Cl to 2 W (×2); Cl to 1 W; O to 1 W; Si to 3 W; H to 1 W (×2)"}, "top": {"eV_against_the_top_on_the_structures_mesh": 0.0, "parting_W1–Cl3_Å": 3.75, "forming_Cl3–Si7_Å": 2.12, "bonded": "W to 4 W; Cl to 2 W (×2); O to 1 W; Si to 4 W; H to 1 W (×2)"}, "after": {"eV_against_the_top_on_the_structures_mesh": -0.77, "parting_W1–Cl3_Å": 5.53, "forming_Cl3–Si7_Å": 2.06, "bonded": "W to 4 W; Cl to 2 W (×2); O to 1 W; Si to 3 W; H to 1 W (×3)"}}, "at_the_top": {"bonds_to_the_slab_Å": {"W1–W(s)": [2.74, 2.74, 2.82, 3.44], "Cl2–W(s)": [2.55, 2.69], "Cl4–W(s)": [2.56, 2.69], "O6–W(s)": [2.02], "Si7–W(s)": [2.55, 2.55, 2.93, 3.16], "H8–W(s)": [1.82], "H9–W(s)": [1.82]}, "own_bonds_Å": {"W1–Cl2": 2.55, "W1–Cl4": 2.55, "W1–Cl5": 2.31, "W1–O6": 1.81, "Cl3–Si7": 2.12, "Si7–H8": 1.74, "Si7–H9": 1.74, "Si7–H10": 1.5}, "bader_charge_e": -1.86, "bader_charges_e": {"W1": 1.36, "Cl2": -0.55, "Cl3": -0.73, "Cl4": -0.55, "Cl5": -0.51, "O6": -0.95, "Si7": 1.71}, "work_function_eV": {"clean": 5.02, "with_it": 5.25}, "d_band_centre_of_the_bonded_atoms_when_clean_eV": 0.0, "largest_move_of_a_slab_atom_Å": 0.16, "wavenumbers_cm-1": "54i 30 71 80 89 101 109 113 142 149 153 178 219 226 227 290 295 354 433 438 460 480 658 691 701 1000 1086 1604 1616 2076", "structure_Å": "W1 0.00 0.00 2.22; Cl2 1.74 1.86 2.27; Cl3 -2.93 2.07 3.33; Cl4 -1.17 -2.26 2.27; Cl5 -0.54 0.38 4.44; O6 1.47 -1.04 2.03; Si7 -4.30 3.04 2.04; H8 -3.26 4.43 1.86; H9 -5.26 1.60 1.86; H10 -5.26 3.72 2.98; W(s) -1.41 -0.97 0.08; W(s) -2.24 1.58 0.14; W(s) 1.43 -1.01 0.00; W(s) 0.45 1.65 0.08; W(s) 3.20 1.61 0.03; W(s) -0.45 -3.55 0.03; W(s) -6.00 4.25 -0.02; W(s) -5.04 1.62 0.06; W(s) -3.20 4.21 0.06"}}, "run_times": ["a search for a fragment's poses with the learned potential PET-MAD (70 atoms): 774 s on 16 vCPUs (AMD EPYC).", "a search for a step's saddles with the learned potential PET-MAD (74 atoms): 2,240 s on 16 vCPUs (Intel Xeon).", "rev-vdW-DF2 search for a saddle and its ends in our DFT code, with the learned potential PET-MAD choosing the steps (74 atoms): 1,505 s on 16 vCPUs (AMD EPYC).", "rev-vdW-DF2 relaxation of a slab in our DFT code (64 atoms): 78 s on 16 vCPUs (Intel Xeon).", "rev-vdW-DF2 single point on a slab in our DFT code, with a search for lower electronic states, 3 runs (64 to 74 atoms): 122 to 478 s each on 16 vCPUs (AMD EPYC, Intel Xeon).", "r²SCAN+rVV10 single point on a slab in our DFT code, with a search for lower electronic states, 2 runs (64 to 74 atoms): 151 to 339 s each on 16 vCPUs (AMD EPYC, Intel Xeon).", "optB88-vdW single point on a slab in our DFT code, with a search for lower electronic states, 2 runs (64 to 74 atoms): 45 to 110 s each on 16 vCPUs (AMD EPYC, Intel Xeon).", "RPBE single point on a slab in our DFT code, with a search for lower electronic states, 2 runs (64 to 74 atoms): 29 to 117 s each on 16 vCPUs (AMD EPYC, Intel Xeon).", "searches for saddles and their ends with a learned potential, and not DFT (74 atoms): 24 s on one shared H100.", "rev-vdW-DF2 force constants of an adsorbate by finite differences in our DFT code, 2 runs (74 atoms): 896 to 1,266 s each on 16 vCPUs (AMD EPYC, Intel Xeon)."]}